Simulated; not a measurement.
{"formula": "YMnO3", "space_group": "Pnma", "property": "lattice thermal conductivity", "of": {"temperature_K": 600}, "method": {"name": "the phonons' Boltzmann equation with three-phonon, four-phonon and isotope scattering but none by spins, and wave-like tunnelling between branches, on forces from r²SCAN+U", "program": "The DFT code, phono3py 4.13 and FourPhonon 1.3, with our own scripts for the force constants", "known_error": "In our test of r²SCAN near 300 K on 7 crystals with such strongly damped phonons, it was typically a factor of 1.4 from the measured value, and mostly too low. None of those was a metal or a magnet, or held hydrogen."}, "notes": ["The crystal is taken as perfectly ordered, and any mixing of its elements on one kind of site, as in a solid solution, would usually lower the conductivity, and greatly if their masses differ widely.", "The conductivity is a mean over directions, for the perfect lattice as it is at 0 K, whether or not that survives to this temperature.", "The force constants were fitted to the forces in 70 randomly displaced supercells, with Born charges found by perturbation theory with PBEsol+U, on the crystal as relaxed in that, with a U of 3.9 eV on Mn.", "The forces are those of the ferromagnetic state that was calculated, at 0 K. Heat that the spins carry is left out, and so is their scattering of phonons. That scattering would lower the lattice's part, above all where the spins are disordered. In our test at 300 K, MnF₂, MnO and MnTe, and NiO and Fe₂O₃ with a U, came out at 0.7 to 1.4 times their measured conductivities, but Cr₂O₃ at 3.4 times.", "The strongest bonds set the cubic forces' share, which says little of a loosely held atom.", "The carriers' medians are weighted by the heat that each mode carries, and that of the free path needn't be the product of the other two. These medians follow whichever modes still carry the heat, so more scattering can raise them.", "Branches are counted from the lowest at each wavevector.", "The phonons' mesh has 315 wavevectors, and a listed mode's share of the heat is that of all its equivalent wavevectors together. The modes nearest Γ also stand for the longer waves that the mesh misses, so their shares, and those of the lowest frequencies, depend on the mesh.", "Tunnelling between branches is in the conductivity, and is left out of the shares of the heat and of the medians.", "The grains' walls are taken to scatter every phonon. The values by axis within one grain have the bulk crystal's tunnelling.", "An element's sites are numbered in the order in which the structure lists them.", "The heat capacity and the diffusivity too are the vibrations' alone.", "Wavevectors q are in the reciprocal axes of the conventional cell.", "The remaining notes are on the crystal's structure and ground state.", "A real form can lie above another if it is made at high pressure or temperature. DFT can also misrank two forms, as r²SCAN puts rutile above anatase, and hcp Co above bcc.", "In our tests on oxides, the gap in r²SCAN with a U missed measured ones by 0.5 eV on average, and was about as often too wide as too narrow.", "r²SCAN+U can choose the wrong magnetic order, or give one to a crystal that really has none."], "caution": "Some of these results are doubtful; see the notes after them.", "structure": {"cell": {"a": 5.834, "b": 7.388, "c": 5.279}, "sites": [["Y", "4c", 0.0831, 0.25, 0.4822], ["Mn", "4a", 0, 0, 0], ["O", "4c", 0.4602, 0.25, 0.6146], ["O", "8d", 0.1731, 0.5544, 0.7017]], "relaxed_in": "r²SCAN+U (U = 1.7 eV on Mn)", "starting_structure": "a calculated one from the Materials Project"}, "values": {"conductivity_W_per_m_K": 3.2, "conductivity_by_axis_W_per_m_K": {"a": 2.7, "b": 3.7, "c": 3.2}, "isotopically_pure_conductivity_W_per_m_K": 3.2, "conductivity_in_100_nm_grains_W_per_m_K": 2.8, "conductivity_by_axis_within_one_100_nm_grain_W_per_m_K": {"a": 2.4, "b": 3.3, "c": 2.7}, "frequency_below_which_heat_is_carried_in_100_nm_grains_cm-1": {"50%": 93, "90%": 443}, "percent_of_heat_by_the_lowest_three_branches_in_100_nm_grains": 57, "lattice_thermal_diffusivity_mm2_per_s": 0.94, "isochoric_heat_capacity_MJ_per_m3_K": 3.41, "heat_carriers": {"median_free_path_nm": 9.3, "median_speed_km_per_s": 3.3, "median_lifetime_ps": 2.6, "percent_of_heat_capacity_that_carries_half_the_heat": 0.8}, "frequency_below_which_heat_is_carried_cm-1": {"50%": 81, "90%": 411}, "percent_of_heat_by_frequency_cm-1": {"0 to 100": 61, "100 to 200": 16, "200 to 300": 7, "300 to 400": 5, "400 to 500": 6, "500 to 600": 4, "over 600": 2}, "percent_of_heat_by_branch": {"1": 19, "2": 22, "3": 22, "4": 2, "5": 2, "6": 2, "7 to 60": 31}, "modes_that_carry_the_most_heat": [{"branch": 3, "at": "q = (0, 0, 1/9)", "equivalent_wavevectors": 2, "frequency_cm-1": 49, "speed_km_per_s": 6.8, "lifetime_ps": 17, "percent_of_heat": 5.3}, {"branch": 1, "at": "q = (1/7, 0, 1/9)", "equivalent_wavevectors": 4, "frequency_cm-1": 39, "speed_km_per_s": 3.5, "lifetime_ps": 17, "percent_of_heat": 3.0}, {"branch": 3, "at": "q = (0, 1/5, 0)", "equivalent_wavevectors": 2, "frequency_cm-1": 64, "speed_km_per_s": 6.8, "lifetime_ps": 5.6, "percent_of_heat": 2.6}, {"branch": 3, "at": "q = (1/7, 1/5, 0)", "equivalent_wavevectors": 4, "frequency_cm-1": 88, "speed_km_per_s": 6.7, "lifetime_ps": 3.6, "percent_of_heat": 2.5}, {"branch": 2, "at": "q = (1/7, 1/5, 1/9)", "equivalent_wavevectors": 8, "frequency_cm-1": 54, "speed_km_per_s": 3.6, "lifetime_ps": 7.1, "percent_of_heat": 2.5}, {"branch": 3, "at": "q = (1/7, 0, 0)", "equivalent_wavevectors": 2, "frequency_cm-1": 52, "speed_km_per_s": 6.3, "lifetime_ps": 7.2, "percent_of_heat": 2.5}, {"branch": 2, "at": "q = (1/7, 0, 0)", "equivalent_wavevectors": 2, "frequency_cm-1": 34, "speed_km_per_s": 4.1, "lifetime_ps": 16, "percent_of_heat": 2.4}, {"branch": 3, "at": "q = (0, 1/5, 1/9)", "equivalent_wavevectors": 4, "frequency_cm-1": 81, "speed_km_per_s": 6.6, "lifetime_ps": 3.4, "percent_of_heat": 2.3}], "heat_capacity_weighted_anharmonic_linewidth_percent_of_frequency": 4.1, "cubic_forces_at_classical_thermal_displacements_percent_of_harmonic": 21, "four_phonon_percent_of_heat_carrying_phonons_scattering": 10, "tunnelling_percent_of_conductivity": 23}, "ground_state": {"method": "r²SCAN+U", "program": "dft", "energy_above_hull_meV_per_atom": 7, "magnetic_order": "ferromagnetic"}, "notes_on_the_results": {"notes": ["The conductivity would be 9% higher without four-phonon scattering, and unchanged in the relaxation-time approximation.", "Our own correction for the longest sound waves, which phono3py's mesh samples poorly, gives 12% of the conductivity.", "Tunnelling isn't calculated again for the mean values without four-phonon scattering, with one isotope of each element and in grains, but is held at 0.73 W/(m K).", "By the fitted force constants, the lowest optical mode at Γ is 102 cm⁻¹, with 70% of its kinetic energy on Y and 23% on Mn; and the lowest mode of the waves that double the cell, at q = (0, 1/2, 0), is 86 cm⁻¹, moving the atoms mostly along c, with 54% of its kinetic energy on Y, 25% on Mn and 21% on O (15% on O2).", "At 600 K its phonons are strongly damped. Heat then also shifts their frequencies, which is left out, and can change the value by a third or more.", "A separate calculation of its harmonic spectrum, by frozen waves, found no imaginary mode at its own wavevectors.", "The remaining notes are on the crystal's structure and ground state.", "The crystal lies 7 meV per atom above another structure of this formula, a measured one (COD 2011820) in space group P6_3cm.", "The gap depends on the magnetic order: on the k-points of the final runs in r²SCAN+U, an order with opposed spins at +4.5 meV per Mn has a gap about 0.9 eV wider than the given order's."]}, "run_times": {"this_property": ["Drawing of randomly displaced supercells: 2 s on 4 vCPUs (Intel Xeon).", "r²SCAN+U single point, 74 runs (spin-polarised): from 32 s (60 atoms, 12 k-points) to 2.4 min (100 atoms, 18 k-points) on 16 vCPUs (AMD EPYC), summing to 76 min.", "PBEsol+U single point, 5 runs (20 atoms, spin-polarised): from 8 s (24 k-points, light settings) to 37 s (54 k-points) on 4 vCPUs, summing to 1.7 min.", "PBEsol+U single point (20 atoms, 192 k-points, spin-polarised): 12 s on 16 vCPUs (AMD EPYC).", "PBEsol+U search for the lowest filling of the orbitals, 2 runs (20 atoms, 18 k-points, spin-polarised, light settings): 9 to 12 s each on 4 vCPUs (AMD EPYC).", "PBEsol+U relaxation (20 atoms, 90 k-points, spin-polarised, 6 steps): 17 s on 16 vCPUs (AMD EPYC).", "PBEsol+U single point with band energies, 3 runs (20 atoms, 180 k-points, spin-polarised): from 12 s (bands at 15 k-points) to 22 s (bands at 128 k-points) on 16 vCPUs (AMD EPYC), summing to 46 s.", "PBEsol+U DFPT permittivity and Born charges with their ground state (20 atoms, 180 k-points, 720-point k-mesh for the field's response in a reduced basis, spin-polarised): 9.4 min on 16 vCPUs (AMD EPYC).", "phono3py and FourPhonon, phonon Boltzmann transport with three-phonon scattering and randomly sampled four-phonon processes, after a fit of force constants to given forces (20 atoms, 315 three-phonon q-points): 4.9 min on 16 vCPUs (Intel Xeon).", "Together these used 25 vCPU-hours."]}}